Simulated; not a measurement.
{"formula": "PdTe2", "space_group": "P-3m1", "property": "relaxed structure and ground state", "method": {"name": "optB88-vdW", "program": "VASP 6.6.1", "in_general": "The crystal is relaxed with density functional theory in VASP, a plane-wave PAW code, using optB88-vdW, a nonlocal van der Waals functional, with spin. DFT starts from a learned potential's guess (PET-MAD or PET-OMat) where that lies near the starting structure, and from the starting structure too where the guess goes far. A few collinear magnetic orders are tried wherever a moment survives, and the relaxation keeps the starting symmetry unless such an order lowers it. All this is at 0 K, for perfectly ordered crystals, without zero-point energy, spin–orbit coupling or a Hubbard U. VASP gives the energies, forces and stresses, and our own optimiser moves the atoms and the cell, with the stress corrected for the finite cutoff."}, "structure": {"cell": {"a": 4.099, "c": 5.237}, "sites": [["Pd", "1a", 0, 0, 0], ["Te", "2d", "1/3", "2/3", 0.2652]], "relaxed_in": "optB88-vdW", "starting_structure": "a measured one from the Crystallography Open Database", "before_relaxation": {"space_group": "P-3m1", "cell": {"a": 4.024, "c": 5.113}, "sites": [["Pd", "1a", 0, 0, 0], ["Te", "2d", "1/3", "2/3", 0.2663]]}}, "values": {"volume_Å3_per_atom": 25.39, "density_g_per_cm3": 7.88, "formation_energy_eV_per_atom": -0.315, "band_gap_eV": 0.0, "magnetic_order": "none"}, "measured": ["Measured at 113 K: a = 4.024 Å and c = 5.113 Å (Pell et al., Acta Crystallographica C, 1996; COD 2004955). The relaxed volume is 6.3% larger. In the measured cell, the relaxed fractional coordinates put every atom within 0.01 Å of its measured place."], "notes_on_the_results": {"notes": ["Relaxed PdTe₂: space group P-3m1, 3 atoms in the primitive cell, 25.39 Å³ per atom, 7.88 g/cm³", "Neighbours: Pd has 6 Te at 2.74 Å [PdTe₆ octahedron, angles 83 to 97°]. Te has 3 Pd at 2.74 Å.", "The strongest bonds, judged by their lengths, form layers, and the shortest contact between those is Te–Te at 3.41 Å.", "Formation energy: −0.315 eV per atom, from fcc Pd (space group Fm-3m, ferromagnetic in optB88-vdW, unlike the real metal) and trigonal Te (space group P3_121).", "Magnetism: no moments. No lower state came from starting with parallel spins.", "Band gap (optB88-vdW): none, so it is a metal. The density of states at the Fermi level, averaged over about 0.1 eV, is 0.51 per eV per atom."]}, "run_times": {"this_calculation": ["VASP, optB88-vdW single point, 3 runs (3 atoms, light settings): from 22 s (384 k-points) to 37 s (72 k-points, spin-polarised) on 16 vCPUs (AMD EPYC), summing to 82 s.", "The learned potential PET-OMat, finite-difference Hessian to precondition DFT's relaxation, 2 runs (3 atoms): 8 to 10 s each on 4 vCPUs (AMD EPYC).", "VASP, optB88-vdW relaxation, 2 runs (3 atoms, 4 steps): 4.5 min (1,690 k-points) and 5.5 min (288 k-points) on 16 vCPUs (AMD EPYC).", "VASP, optB88-vdW single point with band energies (3 atoms, 800 k-points, bands at 208 k-points): 46 s on 16 vCPUs (AMD EPYC).", "Together these used 3.3 vCPU-hours."]}}